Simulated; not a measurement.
{"material": "amorphous Ta₀.₉Sc₀.₁O₂.₄ on Ga₂AsP", "family": "amorphous insulators on silicon, germanium and other cubic channels", "design": {"channel": "Ga2AsP", "host": "Ta", "guest": "Sc", "share": 0.1, "nitrogen": 0}, "what": "one periodic stack of amorphous Ta₀.₉Sc₀.₁O₂.₄ and Ga₂AsP(001), with two interfaces", "formula": "Ga48Sc4Ta32As20O98P20", "method": "A stack is periodic, with two abrupt interfaces on Ga₂AsP(001), and has no native oxide, interlayer, hydrogen or fixed charge. Both of the channel's faces end in Ga. The insulator has just enough extra anions to take the electrons of the faces' cut bonds. The channel is an unstrained, ordered cell of eight atoms, and not a random alloy. The insulator was melted and quenched between the faces by the learned potential PET-MAD, with every mass set to 25 u, under restraints that keep the channel whole, its back bonds free of anions, the anions apart and the film unpolarised. Then r²SCAN relaxed it for up to about eight steps at one k-point, with the channel's inner planes held, and lined up the two sides by the potentials at their atoms. The insulator's edges are medians over 6 cells of the glass alone, which PET-MAD quenched and r²SCAN relaxed. They are from PBE0 with 1/ε∞ of exact exchange, in one snapshot of PET-MAD's zero-point and 300 K vibrations. The channel's edges are HSE06's at r²SCAN's lattice, with the valence edge raised as spin–orbit coupling raises r²SCAN's. The code is our DFT code, but for the channel's lattice and spin–orbit shift and the glass's ε∞, which are VASP's.", "check_against_measurements": {"summary": "This method failed its check, against internal photoemission from one group on 12 channels and photoemission from seven groups on silicon. Between channels, a change in the insulator's conduction edge over the channel's valence edge was 0.68 eV off (root mean square), where 0.5 was allowed and predicting no change gives 0.70. A change of insulator was 0.69 eV off for electrons, against 0.64, and 0.87 for holes, against 0.92. Without silica, both were about twice as far off as predicting no change. Against internal photoemission, the conduction edges of insulators other than silica lay 0.5 eV too low on silicon, on average, and 0.5 eV too high on germanium. Barriers for holes were 0.7 eV too high on average, and Al₂O₃'s and HfO₂'s on silicon 0.9 to 2.3 eV too high. Nine of the alloy channels weren't compared, SiGe among them. The channel's gap, which the barrier for electrons subtracts, is unchecked, as are the density, the permittivity and the bonds.", "properties": {}}, "caveats": ["The potential feels no long-range field, and it sets where the ions near the interface end up, and so the interface's dipole. Melting eight pairs again in r²SCAN moved their mean barriers by up to 0.7 eV, and the standard errors leave that out.", "A stack has a gap if r²SCAN gives it over 0.3 eV at its one k-point. The others are averaged in, and the mean is unsound if they are the majority.", "By our own rule, a cell is partly crystallised if its cations' strongest Bragg peak is over half a perfect crystal's. Glassy ones have 0.15 to 0.4 of it, and some lie between.", "The hybrid's gaps of these glasses can miss those of real films by about 2 eV either way. Silica's is 9.9 eV against a measured 8.9 (Afanas'ev and Stesmans, 2000)."], "this_stack": {"electron_barrier_ev": 0.435, "hole_barrier_ev": 3.322, "r2scan_gap_at_one_k_point_ev": 1.384}, "mean_of_all_stacks": {"electron_barrier_ev": 0.816, "hole_barrier_ev": 2.943, "percent_with_a_gap": 100.0}, "partly_crystallised": false, "strongest_bragg_peak_of_the_cations": 0.24, "mean_atom_of_the_channel_faces": {"bonds_to_insulator_anions": 2.0, "bonds_to_insulator_cations": 0.0, "bonds_along_the_face": 0.0, "share_with_under_four_bonds": 0.0}, "largest_force_left_ev_angstrom": 0.409, "quench_ps": 13.8, "structure_from_learned_potential": {"lattice_angstrom": [[11.115, 0.0, 0.0], [0.0, 11.115, 0.0], [0.0, 0.0, 34.948]], "sites_fractional": [["Ga", 0.0033, 0.9936, 0.3908], ["Ga", 0.2041, 0.2053, 0.4007], ["Ga", 0.9652, 0.4949, 0.3994], ["Ga", 0.274, 0.8083, 0.4002], ["Ga", 0.4959, 0.9974, 0.3937], ["Ga", 0.7127, 0.2003, 0.4035], ["Ga", 0.5408, 0.5336, 0.4006], ["Ga", 0.7636, 0.7644, 0.3889], ["P", 0.1103, 0.3697, 0.3649], ["As", 0.3642, 0.1293, 0.3572], ["P", 0.1322, 0.8755, 0.3537], ["As", 0.373, 0.6311, 0.3656], ["P", 0.6284, 0.3719, 0.3636], ["As", 0.8633, 0.122, 0.3581], ["P", 0.6245, 0.8768, 0.3547], ["As", 0.8777, 0.6242, 0.3525], ["Ga", 0.9996, 0.2493, 0.3202], ["Ga", 0.2485, 0.0042, 0.3161], ["Ga", 0.0108, 0.751, 0.3162], ["Ga", 0.2434, 0.4976, 0.3234], ["Ga", 0.5013, 0.254, 0.3208], ["Ga", 0.7438, 0.0, 0.3166], ["Ga", 0.5006, 0.7446, 0.3193], ["Ga", 0.7408, 0.4932, 0.3185], ["P", 0.125, 0.125, 0.2783], ["As", 0.375, 0.375, 0.2783], ["P", 0.125, 0.625, 0.2783], ["As", 0.375, 0.875, 0.2783], ["P", 0.625, 0.125, 0.2783], ["As", 0.875, 0.375, 0.2783], ["P", 0.625, 0.625, 0.2783], ["As", 0.875, 0.875, 0.2783], ["Ga", 0.0044, 0.0, 0.2385], ["Ga", 0.2456, 0.25, 0.2385], ["Ga", 0.0044, 0.5, 0.2385], ["Ga", 0.2456, 0.75, 0.2385], ["Ga", 0.5044, 0.0, 0.2385], ["Ga", 0.7456, 0.25, 0.2385], ["Ga", 0.5044, 0.5, 0.2385], ["Ga", 0.7456, 0.75, 0.2385], ["P", 0.125, 0.375, 0.1988], ["As", 0.375, 0.125, 0.1988], ["P", 0.125, 0.875, 0.1988], ["As", 0.375, 0.625, 0.1988], ["P", 0.625, 0.375, 0.1988], ["As", 0.875, 0.125, 0.1988], ["P", 0.625, 0.875, 0.1988], ["As", 0.875, 0.625, 0.1988], ["Ga", 0.0044, 0.25, 0.159], ["Ga", 0.2456, 0.0, 0.159], ["Ga", 0.0044, 0.75, 0.159], ["Ga", 0.2456, 0.5, 0.159], ["Ga", 0.5044, 0.25, 0.159], ["Ga", 0.7456, 0.0, 0.159], ["Ga", 0.5044, 0.75, 0.159], ["Ga", 0.7456, 0.5, 0.159], ["P", 0.125, 0.125, 0.1193], ["As", 0.375, 0.375, 0.1193], ["P", 0.125, 0.625, 0.1193], ["As", 0.375, 0.875, 0.1193], ["P", 0.625, 0.125, 0.1193], ["As", 0.875, 0.375, 0.1193], ["P", 0.625, 0.625, 0.1193], ["As", 0.875, 0.875, 0.1193], ["Ga", 0.0079, 0.9966, 0.0788], ["Ga", 0.2483, 0.2521, 0.079], ["Ga", 0.0038, 0.4959, 0.0806], ["Ga", 0.252, 0.7491, 0.0807], ["Ga", 0.5005, 0.0026, 0.0793], ["Ga", 0.752, 0.2481, 0.0791], ["Ga", 0.5047, 0.5001, 0.0769], ["Ga", 0.7479, 0.7479, 0.0803], ["P", 0.1194, 0.3727, 0.0399], ["As", 0.3861, 0.1377, 0.0389], ["P", 0.1405, 0.8752, 0.0413], ["As", 0.3805, 0.6395, 0.0375], ["P", 0.6395, 0.3757, 0.0391], ["As", 0.8866, 0.1278, 0.038], ["P", 0.6201, 0.868, 0.0413], ["As", 0.8812, 0.6237, 0.0418], ["Ga", 0.0382, 0.2269, 0.9949], ["Ga", 0.2466, 0.0185, 0.0024], ["Ga", 0.0309, 0.7336, 0.0066], ["Ga", 0.2325, 0.5154, 0.0068], ["Ga", 0.5405, 0.2387, 0.9989], ["Ga", 0.7397, 0.0013, 0.009], ["Ga", 0.5341, 0.7386, 0.9936], ["Ga", 0.7419, 0.5205, 0.9998], ["Ta", 0.3726, 0.8953, 0.9184], ["O", 0.0753, 0.9475, 0.6314], ["O", 0.5268, 0.3161, 0.9534], ["O", 0.3037, 0.0025, 0.8854], ["Ta", 0.3386, 0.0656, 0.6475], ["Ta", 0.3229, 0.6785, 0.8325], ["Ta", 0.7033, 0.2565, 0.8583], ["O", 0.2819, 0.0483, 0.5974], ["O", 0.5301, 0.4391, 0.7637], ["Ta", 0.0334, 0.5993, 0.6821], ["O", 0.2714, 0.0023, 0.4925], ["O", 0.1556, 0.8852, 0.5512], ["O", 0.3317, 0.7477, 0.5032], ["O", 0.2937, 0.2428, 0.4434], ["O", 0.7471, 0.4514, 0.5005], ["O", 0.9057, 0.8497, 0.4136], ["O", 0.1041, 0.5441, 0.7226], ["Ta", 0.5847, 0.6821, 0.8963], ["Ta", 0.2674, 0.4048, 0.5554], ["Ta", 0.2473, 0.2579, 0.7094], ["O", 0.0815, 0.353, 0.8239], ["O", 0.8285, 0.7738, 0.7505], ["O", 0.1719, 0.6749, 0.8619], ["O", 0.1538, 0.7107, 0.6633], ["O", 0.7605, 0.9353, 0.9599], ["O", 0.3214, 0.2975, 0.9079], ["O", 0.3331, 0.4236, 0.9784], ["O", 0.9415, 0.824, 0.9747], ["O", 0.3338, 0.7945, 0.797], ["Sc", 0.3953, 0.1622, 0.8805], ["O", 0.6152, 0.5318, 0.701], ["O", 0.6974, 0.6114, 0.7712], ["O", 0.7674, 0.9552, 0.8901], ["O", 0.8613, 0.5609, 0.6976], ["O", 0.9229, 0.291, 0.6226], ["O", 0.2443, 0.2095, 0.6505], ["O", 0.5162, 0.0206, 0.9081], ["O", 0.7415, 0.1559, 0.6001], ["O", 0.1256, 0.6179, 0.9761], ["O", 0.7967, 0.2219, 0.4496], ["Ta", 0.6251, 0.0881, 0.7665], ["O", 0.9848, 0.2901, 0.9481], ["O", 0.0831, 0.1914, 0.5887], ["O", 0.7651, 0.0037, 0.7516], ["O", 0.8219, 0.3743, 0.8815], ["Ta", 0.0904, 0.3186, 0.6346], ["O", 0.3527, 0.9549, 0.967], ["O", 0.2235, 0.5553, 0.8063], ["O", 0.2847, 0.255, 0.5318], ["O", 0.0179, 0.8924, 0.4875], ["Ta", 0.9012, 0.191, 0.5772], ["O", 0.6233, 0.6111, 0.9811], ["O", 0.2902, 0.5511, 0.9167], ["O", 0.8416, 0.456, 0.4341], ["Ta", 0.8782, 0.831, 0.9259], ["O", 0.5386, 0.5127, 0.4535], ["O", 0.6281, 0.1471, 0.8152], ["O", 0.9856, 0.9479, 0.9024], ["O", 0.8398, 0.6916, 0.4724], ["O", 0.7166, 0.7886, 0.6877], ["Ta", 0.2024, 0.8483, 0.4978], ["O", 0.3223, 0.1074, 0.7091], ["O", 0.838, 0.4937, 0.9563], ["O", 0.8896, 0.8745, 0.8259], ["O", 0.5122, 0.0794, 0.6438], ["Ta", 0.1537, 0.6502, 0.9195], ["Ta", 0.6676, 0.1439, 0.6479], ["Sc", 0.8252, 0.7186, 0.8071], ["O", 0.491, 0.1592, 0.4923], ["Sc", 0.3163, 0.9385, 0.7591], ["O", 0.4479, 0.5605, 0.828], ["O", 0.9584, 0.7733, 0.6891], ["O", 0.284, 0.9215, 0.6639], ["Ta", 0.1153, 0.8644, 0.6825], ["O", 0.2306, 0.3868, 0.6067], ["O", 0.5997, 0.0966, 0.417], ["Ta", 0.9846, 0.7663, 0.4562], ["O", 0.6618, 0.6581, 0.8433], ["O", 0.945, 0.0315, 0.5669], ["O", 0.0282, 0.3793, 0.4745], ["O", 0.5117, 0.7824, 0.9402], ["O", 0.0584, 0.492, 0.8927], ["O", 0.6327, 0.1056, 0.9809], ["O", 0.1394, 0.1138, 0.9796], ["O", 0.5992, 0.2266, 0.7368], ["Ta", 0.8595, 0.3453, 0.4773], ["Ta", 0.4082, 0.4151, 0.9315], ["O", 0.4977, 0.9873, 0.7611], ["O", 0.2808, 0.5118, 0.4726], ["Ta", 0.9252, 0.415, 0.9201], ["Ta", 0.6717, 0.0464, 0.9267], ["Ta", 0.5488, 0.3777, 0.7134], ["O", 0.1294, 0.4732, 0.5364], ["O", 0.2327, 0.7942, 0.9261], ["Ta", 0.1222, 0.5255, 0.4819], ["O", 0.3956, 0.5028, 0.5457], ["Ta", 0.0863, 0.5157, 0.8348], ["Ta", 0.738, 0.6486, 0.7164], ["O", 0.7389, 0.7252, 0.9135], ["O", 0.0468, 0.595, 0.435], ["O", 0.9851, 0.7043, 0.9122], ["O", 0.6857, 0.3961, 0.8239], ["O", 0.7525, 0.0342, 0.6764], ["O", 0.5365, 0.5299, 0.9074], ["O", 0.0501, 0.4806, 0.6427], ["Ta", 0.3362, 0.1619, 0.4878], ["O", 0.8298, 0.1448, 0.8449], ["O", 0.0596, 0.0951, 0.8385], ["O", 0.1884, 0.8604, 0.7292], ["Ta", 0.8398, 0.9064, 0.7106], ["Ta", 0.599, 0.5242, 0.8067], ["O", 0.5467, 0.2614, 0.8745], ["O", 0.2219, 0.0526, 0.7856], ["Ta", 0.9233, 0.0086, 0.8557], ["Ta", 0.1721, 0.1932, 0.8097], ["O", 0.3856, 0.3616, 0.7014], ["Ta", 0.1129, 0.0071, 0.5847], ["O", 0.09, 0.2933, 0.6888], ["O", 0.6022, 0.6662, 0.5043], ["O", 0.4309, 0.7566, 0.8736], ["O", 0.3103, 0.2221, 0.8344], ["O", 0.0888, 0.6827, 0.5006], ["O", 0.9508, 0.5937, 0.8171], ["O", 0.3943, 0.8978, 0.4192], ["Sc", 0.4314, 0.5975, 0.4973], ["O", 0.6686, 0.6536, 0.4169], ["O", 0.8834, 0.2689, 0.5316], ["O", 0.7352, 0.189, 0.9113], ["O", 0.0982, 0.0935, 0.4182], ["O", 0.6331, 0.2955, 0.6687], ["O", 0.1976, 0.2724, 0.7593], ["Ta", 0.6968, 0.5889, 0.4704], ["O", 0.9852, 0.9835, 0.7041], ["O", 0.1681, 0.8027, 0.4423]]}, "structure_after_r2scan": {"lattice_angstrom": [[11.115, 0.0, 0.0], [0.0, 11.115, 0.0], [0.0, 0.0, 34.948]], "sites_fractional": [["Ga", 0.0042, 0.9988, 0.3896], ["Ga", 0.2041, 0.2113, 0.4], ["Ga", 0.9608, 0.4997, 0.3974], ["Ga", 0.2731, 0.8119, 0.3996], ["Ga", 0.4951, 0.9993, 0.3941], ["Ga", 0.7095, 0.205, 0.4017], ["Ga", 0.5395, 0.5379, 0.399], ["Ga", 0.7607, 0.7686, 0.3875], ["P", 0.109, 0.3736, 0.3645], ["As", 0.3637, 0.1322, 0.3576], ["P", 0.132, 0.878, 0.3532], ["As", 0.3714, 0.6338, 0.3651], ["P", 0.6269, 0.3751, 0.3629], ["As", 0.8623, 0.1248, 0.3576], ["P", 0.622, 0.8807, 0.354], ["As", 0.8745, 0.6285, 0.351], ["Ga", 0.0004, 0.2499, 0.3198], ["Ga", 0.2499, 0.0063, 0.316], ["Ga", 0.0116, 0.7522, 0.3158], ["Ga", 0.2433, 0.4989, 0.3229], ["Ga", 0.5019, 0.2541, 0.3204], ["Ga", 0.7444, 0.001, 0.3161], ["Ga", 0.5005, 0.7453, 0.319], ["Ga", 0.7401, 0.4935, 0.3179], ["P", 0.125, 0.125, 0.2783], ["As", 0.375, 0.375, 0.2783], ["P", 0.125, 0.625, 0.2783], ["As", 0.375, 0.875, 0.2783], ["P", 0.625, 0.125, 0.2783], ["As", 0.875, 0.375, 0.2783], ["P", 0.625, 0.625, 0.2783], ["As", 0.875, 0.875, 0.2783], ["Ga", 0.0044, 0.0, 0.2385], ["Ga", 0.2456, 0.25, 0.2385], ["Ga", 0.0044, 0.5, 0.2385], ["Ga", 0.2456, 0.75, 0.2385], ["Ga", 0.5044, 0.0, 0.2385], ["Ga", 0.7456, 0.25, 0.2385], ["Ga", 0.5044, 0.5, 0.2385], ["Ga", 0.7456, 0.75, 0.2385], ["P", 0.125, 0.375, 0.1988], ["As", 0.375, 0.125, 0.1988], ["P", 0.125, 0.875, 0.1988], ["As", 0.375, 0.625, 0.1988], ["P", 0.625, 0.375, 0.1988], ["As", 0.875, 0.125, 0.1988], ["P", 0.625, 0.875, 0.1988], ["As", 0.875, 0.625, 0.1988], ["Ga", 0.0044, 0.25, 0.159], ["Ga", 0.2456, 0.0, 0.159], ["Ga", 0.0044, 0.75, 0.159], ["Ga", 0.2456, 0.5, 0.159], ["Ga", 0.5044, 0.25, 0.159], ["Ga", 0.7456, 0.0, 0.159], ["Ga", 0.5044, 0.75, 0.159], ["Ga", 0.7456, 0.5, 0.159], ["P", 0.125, 0.125, 0.1193], ["As", 0.375, 0.375, 0.1193], ["P", 0.125, 0.625, 0.1193], ["As", 0.375, 0.875, 0.1193], ["P", 0.625, 0.125, 0.1193], ["As", 0.875, 0.375, 0.1193], ["P", 0.625, 0.625, 0.1193], ["As", 0.875, 0.875, 0.1193], ["Ga", 0.0069, 0.9968, 0.0792], ["Ga", 0.2468, 0.2513, 0.0793], ["Ga", 0.0012, 0.4971, 0.0799], ["Ga", 0.2514, 0.7486, 0.0809], ["Ga", 0.5, 0.0021, 0.0797], ["Ga", 0.7488, 0.2506, 0.0788], ["Ga", 0.5053, 0.4988, 0.0777], ["Ga", 0.7484, 0.7459, 0.0806], ["P", 0.1156, 0.3692, 0.0395], ["As", 0.3811, 0.1331, 0.0387], ["P", 0.1375, 0.873, 0.0412], ["As", 0.3778, 0.6331, 0.0375], ["P", 0.6346, 0.3772, 0.0367], ["As", 0.8801, 0.124, 0.0382], ["P", 0.6166, 0.8629, 0.0419], ["As", 0.8731, 0.6205, 0.0396], ["Ga", 0.0281, 0.2222, 0.9958], ["Ga", 0.2378, 0.0175, 0.0021], ["Ga", 0.0259, 0.7324, 0.0066], ["Ga", 0.229, 0.51, 0.0066], ["Ga", 0.5326, 0.233, 0.9989], ["Ga", 0.7358, 0.9947, 0.0091], ["Ga", 0.5268, 0.7352, 0.995], ["Ga", 0.7275, 0.5241, 0.9958], ["Ta", 0.3622, 0.8875, 0.9174], ["O", 0.0577, 0.9268, 0.6314], ["O", 0.5078, 0.3019, 0.9525], ["O", 0.2945, 0.9845, 0.8807], ["Ta", 0.3177, 0.0959, 0.6532], ["Ta", 0.3094, 0.6635, 0.8395], ["Ta", 0.6799, 0.2487, 0.8585], ["O", 0.2557, 0.0549, 0.6042], ["O", 0.5317, 0.4331, 0.7643], ["Ta", 0.0455, 0.5881, 0.6839], ["O", 0.2692, 0.008, 0.4919], ["O", 0.1501, 0.8911, 0.551], ["O", 0.3256, 0.7543, 0.5024], ["O", 0.2939, 0.248, 0.4431], ["O", 0.7468, 0.458, 0.499], ["O", 0.9031, 0.856, 0.4117], ["O", 0.1524, 0.4898, 0.7086], ["Ta", 0.5803, 0.6697, 0.9056], ["Ta", 0.2587, 0.4162, 0.552], ["Ta", 0.2181, 0.3085, 0.7078], ["O", 0.0585, 0.3472, 0.8236], ["O", 0.8243, 0.7711, 0.7531], ["O", 0.1484, 0.672, 0.8622], ["O", 0.1537, 0.7091, 0.6664], ["O", 0.7515, 0.9252, 0.9603], ["O", 0.3004, 0.2784, 0.9062], ["O", 0.3199, 0.4308, 0.9719], ["O", 0.944, 0.83, 0.9745], ["O", 0.3098, 0.7841, 0.8055], ["Sc", 0.3765, 0.15, 0.8768], ["O", 0.6338, 0.5182, 0.7024], ["O", 0.6897, 0.6083, 0.7725], ["O", 0.759, 0.9516, 0.8909], ["O", 0.8885, 0.5462, 0.7102], ["O", 0.9097, 0.3182, 0.6127], ["O", 0.2401, 0.2499, 0.6471], ["O", 0.5037, 0.013, 0.9058], ["O", 0.7327, 0.1557, 0.6015], ["O", 0.1205, 0.6111, 0.9756], ["O", 0.7969, 0.229, 0.4469], ["Ta", 0.5907, 0.0776, 0.7672], ["O", 0.9642, 0.2788, 0.9494], ["O", 0.0661, 0.1877, 0.5915], ["O", 0.7284, 0.99, 0.7504], ["O", 0.8023, 0.3609, 0.8825], ["Ta", 0.0742, 0.3289, 0.6297], ["O", 0.3357, 0.957, 0.9637], ["O", 0.212, 0.5403, 0.8108], ["O", 0.2732, 0.2628, 0.5308], ["O", 0.0139, 0.9005, 0.4864], ["Ta", 0.8862, 0.1936, 0.5751], ["O", 0.6146, 0.6171, 0.9702], ["O", 0.279, 0.5388, 0.9064], ["O", 0.8359, 0.4642, 0.4322], ["Ta", 0.875, 0.8305, 0.9264], ["O", 0.5366, 0.5171, 0.4521], ["O", 0.6029, 0.1416, 0.8152], ["O", 0.9785, 0.9445, 0.9006], ["O", 0.8341, 0.7005, 0.4706], ["O", 0.7166, 0.7692, 0.6895], ["Ta", 0.1972, 0.8561, 0.4968], ["O", 0.3008, 0.1574, 0.7074], ["O", 0.8281, 0.4929, 0.9544], ["O", 0.8772, 0.8724, 0.8252], ["O", 0.4906, 0.0909, 0.6447], ["Ta", 0.1438, 0.6381, 0.9198], ["Ta", 0.6536, 0.1372, 0.6485], ["Sc", 0.8095, 0.7145, 0.8101], ["O", 0.4869, 0.1685, 0.4941], ["Sc", 0.2832, 0.9221, 0.7668], ["O", 0.4361, 0.5516, 0.8266], ["O", 0.9519, 0.7605, 0.6899], ["O", 0.2524, 0.9564, 0.6728], ["Ta", 0.1013, 0.8632, 0.6856], ["O", 0.2018, 0.4116, 0.6019], ["O", 0.6001, 0.0993, 0.4166], ["Ta", 0.9788, 0.7753, 0.4547], ["O", 0.6544, 0.6482, 0.8452], ["O", 0.9338, 0.032, 0.5674], ["O", 0.0261, 0.3879, 0.47], ["O", 0.5056, 0.7894, 0.9419], ["O", 0.0418, 0.4825, 0.8935], ["O", 0.6244, 0.0971, 0.9811], ["O", 0.1317, 0.1135, 0.9791], ["O", 0.5653, 0.2103, 0.7354], ["Ta", 0.8579, 0.3517, 0.4749], ["Ta", 0.396, 0.3978, 0.9266], ["O", 0.4593, 0.9798, 0.7644], ["O", 0.2787, 0.524, 0.4673], ["Ta", 0.909, 0.4021, 0.9201], ["Ta", 0.6554, 0.035, 0.9277], ["Ta", 0.5435, 0.3735, 0.7145], ["O", 0.1237, 0.4825, 0.5309], ["O", 0.2294, 0.7789, 0.9266], ["Ta", 0.1201, 0.5354, 0.4771], ["O", 0.39, 0.5103, 0.5426], ["Ta", 0.0683, 0.5088, 0.8365], ["Ta", 0.7508, 0.6334, 0.7197], ["O", 0.7392, 0.7215, 0.912], ["O", 0.0412, 0.6073, 0.4314], ["O", 0.9798, 0.7002, 0.9138], ["O", 0.6749, 0.3884, 0.8248], ["O", 0.7368, 0.0213, 0.6757], ["O", 0.527, 0.5126, 0.9057], ["O", 0.0245, 0.498, 0.6408], ["Ta", 0.3329, 0.1682, 0.4879], ["O", 0.8063, 0.138, 0.8441], ["O", 0.0402, 0.0946, 0.8366], ["O", 0.1717, 0.8384, 0.733], ["Ta", 0.8206, 0.8976, 0.7123], ["Ta", 0.5915, 0.5218, 0.8094], ["O", 0.5205, 0.2652, 0.8735], ["O", 0.1795, 0.055, 0.7768], ["Ta", 0.907, 0.0056, 0.8551], ["Ta", 0.1484, 0.1925, 0.8056], ["O", 0.3841, 0.3845, 0.7011], ["Ta", 0.0976, 0.0013, 0.587], ["O", 0.0604, 0.288, 0.6823], ["O", 0.5983, 0.6714, 0.5029], ["O", 0.4298, 0.7393, 0.8773], ["O", 0.2915, 0.2032, 0.8292], ["O", 0.0833, 0.6889, 0.4981], ["O", 0.9376, 0.5897, 0.8162], ["O", 0.3962, 0.8959, 0.4191], ["Sc", 0.4282, 0.6061, 0.4947], ["O", 0.6647, 0.6584, 0.4153], ["O", 0.8772, 0.2652, 0.5281], ["O", 0.7078, 0.1798, 0.9107], ["O", 0.0987, 0.0986, 0.417], ["O", 0.6384, 0.2862, 0.6714], ["O", 0.1697, 0.2877, 0.7575], ["Ta", 0.6938, 0.5943, 0.469], ["O", 0.9686, 0.973, 0.7067], ["O", 0.165, 0.8137, 0.4416]]}, "definitions": "The barrier for holes is the channel's valence edge less the insulator's, and that for electrons is the insulator's conduction edge less the channel's. By our own rule, the glass's valence edge passes over one filled level for every 20 anions, which in oxides usually puts it 0.2 to 0.7 eV under the highest, and with nitrogen can put it further. Its conduction edge passes over up to as many empty levels that are spread over fewer than ten atoms.", "run_times": ["r²SCAN and HSE06 on the channel's crystal in our DFT code (8 atoms): 49 s on 16 vCPUs (AMD EPYC).", "melt, quench and vibrations of the glass with PET-MAD, 6 runs (102 atoms): 1,667 to 2,326 s each on 4 vCPUs (AMD EPYC).", "r²SCAN relaxation of the glass in our DFT code, 6 runs (102 atoms): 134 to 610 s each on 16 vCPUs (AMD EPYC, Intel Xeon).", "levels of the glass in our DFT code, once with HSE06 and twice with dielectric-dependent PBE0, 6 runs (102 atoms): 219 to 523 s each on 16 vCPUs (AMD EPYC, Intel Xeon).", "melt and quench of the insulator on the channel with PET-MAD, 10 runs (222 atoms): 832 to 2,370 s each on 16 vCPUs (AMD EPYC).", "r²SCAN relaxation of the stack in our DFT code, 10 runs (222 atoms): 191 to 592 s each on 16 vCPUs (AMD EPYC, Intel Xeon)."]}